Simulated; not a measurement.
{"material": "amorphous Cu₇₅La₂₅", "nominal_atomic_percent": {"Cu": 75.0, "La": 25.0}, "how_its_cells_were_made": "The learned potential PET-MAD-S 1.6 cooled 6 melts of about 100 atoms (starting temperature 1500 to 1600 K) at 12 to 13 K/ps, with its pressure corrected to DFT's, to 45% of their starting temperature, and then to 300 K in a few ps. VASP, in r²SCAN at one k-point, without spin, then relaxed each glass's atoms and volume at 0 K. So fast a quench leaves more disorder than a real glass has, and the composition may really crystallise or unmix.", "cells": 6, "density": {"method": "The volume that VASP's r²SCAN gave after the learned potential's quench.", "known_error": "Against 31 measured amorphous metals it was 3% high on average, and its root-mean-square error in a change was 9%.", "g_per_cm3": 7.61}, "resistivity": {"method": "Calculated by the Kubo–Greenwood formula, in r²SCAN without spin, by our plane-wave PAW DFT code, at 500 eV on a shifted 3×3×3 mesh. The formula's delta function is broadened to a half-width of 0.1 eV at 1/e of its height. The cells' conductivities are averaged over the axes and then over the cells. The structure is VASP's relaxed one, with no thermal motion, so the temperature enters only by the Fermi function. Spin–orbit coupling, localisation beyond the cell, and a real sample's impurities, voids and surfaces are left out.", "known_error": "It narrowly missed our bar on 93 measured amorphous metals with under 40% of Mn, Fe and Co. It was about 10% low on average, and the root-mean-square error of the logarithm was 26% (32% among films), against 53% for one constant. By a split made afterwards, the 71 that are based on transition metals give 21% against 28%, with 83% of clearly different pairs in the right order, where our bar is 85%. All ten that measure over 300 µΩ cm came out at 0.4 to 0.7 of that. Only one of the 93 held nitrogen, and none was a boride or phosphide of an early transition metal.", "numerical_tests": "In tests on other cells, a 4×4×4 mesh moved seven resistivities by −2 to +7%. In PBEsol, 200 atoms moved three glasses' by about 1%, and raised a better conductor's by 19%. Our own sum on VASP's matrix elements agreed within 3% in three cells, in r²SCAN and PBEsol.", "cautions": ["Some of these results are doubtful; see the notes after them."], "at_300_k_microohm_cm": 131.0, "its_standard_error_over_the_cells": 2.0, "by_cell_microohm_cm": {"1": 142.0, "2": 130.0, "3": 133.0, "4": 132.0, "5": 127.0, "6": 126.0}, "at_other_broadenings_microohm_cm": {"0.05 eV": 138.0, "0.2 eV": 132.0, "0.4 eV": 137.0}, "notes_on_the_results": {"cautions": ["In cells 3 and 6, the program found no broadening at which the conductivity is level at 300 K.", "Among the checked alloys that were calculated at 100 to 200 µΩ cm, one constant did as well as this method (22%), so a small difference from another such alloy may not be real."]}}, "thermal_conductivity": {"method": "The electrons' part is from the same Kubo–Greenwood sums, in r²SCAN without spin, by our plane-wave PAW DFT code. The vibrations' part is by the harmonic theory of Allen and Feldman, in r²SCAN without spin, by our plane-wave PAW DFT code. That relaxed the atoms of cells 1 and 2 again, and found the force constants by perturbation theory, at 500 eV and Γ with the levels smeared by 0.2 eV. They were interpolated to 4×4×4 wavevectors, and the theory's delta function was given a standard deviation of 0.39 to 0.4 meV. The structure is frozen at every temperature. Anharmonicity and the long free paths of sound waves are left out.", "known_error": "It failed our check on 17 totals from laboratories, with a root-mean-square error of the logarithm of 44%, against 42% for a guess from one resistivity for all. Without one paper's three Fe–Sn films, whose values are indirect, those are 27 and 39%. By a split made afterwards, the seven non-magnetic ones, all bulk glasses of Zr or Pd, give 9 and 15%, but are too few to judge by. The electrons' part has the resistivity's error. In five non-magnetic glasses the vibrations' part was 0.4 to 0.8 of what the measured total leaves after the Wiedemann–Franz law. Only room temperature was compared.", "total_at_300_k_w_per_m_k": 5.9, "electrons_part_at_300_k_w_per_m_k": 5.48, "their_lorenz_number_v2_per_k2": 2.39e-08, "vibrations_part_at_300_k_w_per_m_k": 0.42, "total_by_temperature_w_per_m_k": {"100 K": 2.24, "150 K": 3.19, "200 K": 4.1, "250 K": 5.0, "300 K": 5.9, "400 K": 7.7, "500 K": 9.52, "600 K": 11.3}}, "thermopower": {"method": "The same Kubo–Greenwood sums, in r²SCAN without spin, by our plane-wave PAW DFT code.", "known_error": "It isn't converged in the mesh or the broadening, and halving or doubling that flipped its sign in about a third of 270 alloys. In three papers' nine glasses, eight of them based on Ca or Ga, its sign was right, and its root-mean-square error was 4 µV/K, against 6 for guessing zero. It didn't follow their changes with composition.", "at_300_k_microvolt_per_k": 0.1, "its_standard_error_over_the_cells": 2.0, "at_other_broadenings_microvolt_per_k": {"0.05 eV": -0.1, "0.2 eV": 0.1}}, "density_of_states": {"method": "Our sums over the same levels, in r²SCAN without spin, by our plane-wave PAW DFT code, each broadened by exp(−x²/s²) with s = 0.15 eV, and counting both spins.", "known_error": "It wasn't checked against measurements. A measured Sommerfeld coefficient is larger than the bare one, by the electrons' coupling to vibrations and spins.", "at_the_fermi_level_per_ev_and_atom": 0.54, "bare_sommerfeld_coefficient_mj_per_k2_and_mole_of_atoms": 1.3, "by_depth_below_the_fermi_level_per_ev_and_atom": {"0.5 eV": 0.47, "1 eV": 0.42, "1.5 eV": 0.45, "2 eV": 1.39, "2.5 eV": 3.45, "3 eV": 3.42, "3.5 eV": 3.52, "4 eV": 2.53, "4.5 eV": 0.91, "5 eV": 0.44, "5.5 eV": 0.26, "6 eV": 0.17, "6.5 eV": 0.12, "7 eV": 0.07, "7.5 eV": 0.04, "8 eV": 0.0}}, "thermodynamics": {"method": "Our harmonic sums over the modes of cells 1 and 2, in r²SCAN without spin, by our plane-wave PAW DFT code, at constant volume and with no part for electrons or spins.", "known_error": "They weren't checked against measurements. They leave out anharmonicity, expansion, the glass transition and the configurational entropy.", "heat_capacity_j_per_g_k": {"100 K": 0.232, "150 K": 0.266, "200 K": 0.281, "250 K": 0.289, "300 K": 0.293, "400 K": 0.297, "500 K": 0.299, "600 K": 0.3}, "vibrational_entropy_at_300_k_j_per_k_and_mole_of_atoms": 41.8, "zero_point_energy_mev_per_atom": 22.7}, "run_times": ["r²SCAN ground state and Kubo–Greenwood sums in our DFT code, 6 runs (100 atoms): 442 to 514 s each on 16 vCPUs (AMD EPYC).", "r²SCAN relaxation, perturbation theory and Allen–Feldman sums in our DFT code, 2 runs (100 atoms): 4,065 to 4,378 s each on 16 vCPUs (AMD EPYC)."]}